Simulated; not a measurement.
{"formula": "CaEu2Al2Ge4", "space_group": "C2/m", "property": "Bader charges", "method": {"name": "r²SCAN, with Bader's analysis of the density", "program": "our DFT code", "known_error": "In our tests on over 100 crystals, our DFT code's and VASP's mean charges of an element differed by 0.01 e in the median, and by about 0.3 e at most, in perchlorates, where our DFT code's match a calculation with all the electrons."}, "notes": ["Sites are numbered by element in the order of the structure's list, and are given only where an element's atoms differ by 0.05 e or more.", "A Bader charge is not an oxidation state: in a salt it's usually smaller, and in an alloy it also counts how the atoms share the space.", "Our own script averages the atoms' charges, and gives any maximum of the density on a bond between two like atoms of a non-metal or metalloid to those atoms.", "Electrons between the atoms, as in an electride, count as an atom's unless the density has a maximum there.", "The remaining notes are on the crystal's structure and ground state.", "r²SCAN puts Eu's filled 4f levels too high, which narrows the gap of a compound of divalent Eu or closes it, and its volume can be 5% too small.", "r²SCAN can choose the wrong magnetic order in a metal."], "values": {"mean_charges_e": {"Ca": 1.41, "Eu": 1.23, "Al": 1.53, "Ge": -1.73}, "charges_of_unlike_sites_e": {"Ge1": -2.23, "Ge2": -1.23}, "mean_basin_volumes_Å3": {"Ca": 15.5, "Eu": 20.4, "Al": 10.0, "Ge": 32.1}}, "structure": {"cell": {"a": 12.176, "b": 4.139, "c": 8.689, "beta": 110.82}, "sites": [["Ca", "2a", 0, 0, 0], ["Eu", "4i", 0.3932, 0, 0.314], ["Al", "4i", 0.296, 0, 0.6481], ["Ge", "4i", 0.1, 0, 0.3858], ["Ge", "4i", 0.29, 0, 0.9451]], "relaxed_in": "r²SCAN", "starting_structure": "a calculated one from the Open Quantum Materials Database"}, "ground_state": {"method": "r²SCAN", "program": "our DFT code", "energy_above_hull_meV_per_atom": 16, "magnetic_order": "ferromagnetic"}, "run_times": {"this_property": ["Our DFT code, r²SCAN single point with Bader charges (9 atoms, 480 k-points, spin-polarised): 53 s on 16 vCPUs (Intel Xeon)."]}}